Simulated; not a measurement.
{"formula": "Rb2P2S6", "space_group": "Immm", "property": "refractive index and optical absorption", "method": {"name": "r²SCAN+rVV10 by independent particles, moved to HSE06's gap, without excitons, local fields, phonons or spin–orbit coupling", "program": "dft", "known_error": "In our tests on 54 crystals with direct gaps over 1.2 eV, it missed the refractive index measured below the gap by 3% on average, while Abbe numbers were about a quarter too high, and absorption near the edge was often only half the measured."}, "notes": ["Local fields, which are strong in a molecule or a molecular ion, would lower the index most along its bonds, and can halve the birefringence.", "The onsets share the error of HSE06's gap. In our tests on 150 semiconductors to which it gave 1 to 4 eV, HSE06 missed the measured gap by 0.3 eV on average, and was up to about 1 eV too narrow in ionic ones.", "Coordinates of k are in the reciprocal axes of the conventional cell.", "The remaining notes are on the crystal's structure and ground state.", "The gap in r²SCAN+rVV10 is typically 20 to 30% too narrow, by our tests."], "structure": {"cell": {"a": 6.932, "b": 8.335, "c": 9.225}, "sites": [["Rb", "4g", 0, 0.2632, 0], ["P", "4i", 0, 0, 0.34], ["S", "4h", 0, 0.1876, 0.5], ["S", "8m", 0.2445, 0, 0.2304]], "relaxed_in": "r²SCAN+rVV10", "starting_structure": "a calculated one from the Materials Project"}, "values": {"refractive_index_at_long_wavelengths": 2.07, "electronic_permittivity": 4.29, "refractive_index_at_589_nm": 2.16, "refractive_index_at_589_nm_by_polarisation": {"along a": 2.25, "along b": 2.0, "along c": 2.22}, "birefringence_at_long_wavelengths": 0.199, "birefringence_at_589_nm": 0.244, "abbe_number": 14, "onset_of_direct_absorption_at_1_per_μm_eV": 3.0, "onset_above_band_gap_eV": 0.26, "onset_of_direct_absorption_at_10_per_μm_eV": 3.59, "direct_absorption_at_589_nm_per_μm": 0, "efficiency_of_an_ideal_solar_cell_0.5_μm_thick_by_direct_absorption_percent": 4.8}, "ground_state": {"method": "r²SCAN+rVV10", "program": "dft", "energy_above_hull_meV_per_atom": 0, "magnetic_order": "none"}, "notes_on_the_results": {"notes": ["Every transition is moved up by 0.76 eV, which makes the least direct gap 2.76 eV, as in HSE06. That is also its band gap, to within 0.02 eV.", "The transition across r²SCAN+rVV10's least direct gap, at the zone-boundary point k = (0, 0.5, 0.5), is forbidden or nearly so: its Kane energy 2|p|²/m is under 0.01 eV. The first transition at that point whose mean Kane energy is 1 eV or more lies 0.88 eV higher.", "Some polarisation reaches 1 per μm at 2.97 eV, and at 3.31 eV all of them do, a spread of 0.35 eV. By axis, it is first reached at 2.97 eV along a, 3.17 eV along b and 3.31 eV along c.", "Up to 10 eV, the mean ε₂, smoothed, has peaks of 2.9 at 4.9 eV, 3.6 at 6.7 eV and 9.0 at 9.0 eV.", "Sunlight (AM1.5G) offers 3.6 mA/cm² above the band gap of 2.74 eV, of which a film 500 nm thick on a mirror, with no reflection at its front, absorbs 2.2. With only the radiative loss of a perfect absorber with that gap, a film's efficiency would be 4.8%."]}, "run_times": {"this_property": ["HSE06 single point with band energies (10 atoms, 45 k-points, bands at 7 k-points): 21 s on 16 vCPUs (AMD EPYC).", "r²SCAN+rVV10 single point with independent-particle optics, 2 runs (10 atoms, 4×4×4 k-mesh): 14 s (1 k-point for the optics, 19 empty bands) and 68 s (49 empty bands) on 4 vCPUs (AMD EPYC).", "Together these used 11 vCPU-minutes."]}}